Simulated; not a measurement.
{"formula": "GaCrTe3", "space_group": "P2_1/m", "property": "Bader charges", "method": {"name": "r²SCAN+rVV10, with Bader's analysis of the density", "program": "our DFT code", "known_error": "In our tests on over 100 crystals, our DFT code's and VASP's mean charges of an element differed by 0.01 e in the median, and by about 0.3 e at most, in perchlorates, where our DFT code's match a calculation with all the electrons."}, "notes": ["Sites are numbered by element in the order of the structure's list, and are given only where an element's atoms differ by 0.05 e or more.", "A Bader charge is not an oxidation state: in a salt it's usually smaller, and in an alloy it also counts how the atoms share the space.", "Our own script averages the atoms' charges, and gives any maximum of the density on a bond between two like atoms of a non-metal or metalloid to those atoms.", "The values leave out spin–orbit coupling.", "The remaining notes are on the crystal's structure and ground state.", "The ground state's band edges weren't searched for again with spin–orbit coupling, so its gap with that may be too wide. The ground state's two gaps alone don't show whether spin–orbit coupling has inverted the bands.", "r²SCAN+rVV10 can choose the wrong magnetic order, or give one to a crystal that really has none."], "caution": "The crystal's structure or ground state is in some doubt; see the notes after the results.", "structure": {"cell": {"a": 6.818, "b": 4.031, "c": 10.867, "beta": 97.38}, "sites": [["Ga", "2e", -0.001, 0.25, 0.2451], ["Cr", "2e", 0.5395, 0.25, 0.6655], ["Te", "2e", 0.2697, 0.25, 0.4495], ["Te", "2e", 0.6209, 0.25, 0.2081], ["Te", "2e", 0.8413, 0.25, 0.8612]], "relaxed_in": "r²SCAN+rVV10", "starting_structure": "a calculated one from the Alexandria database"}, "values": {"mean_charges_e": {"Ga": 0.69, "Cr": 1.03, "Te": -0.57}, "charges_of_unlike_sites_e": {"Te1": -0.69, "Te2": -0.56, "Te3": -0.47}, "mean_basin_volumes_Å3": {"Ga": 18.0, "Cr": 12.6, "Te": 39.2}}, "ground_state": {"method": "r²SCAN+rVV10", "program": "our DFT code", "energy_above_hull_meV_per_atom": 57, "magnetic_order": "antiferromagnetic"}, "notes_on_the_results": {"notes": ["The remaining notes are on the crystal's structure and ground state.", "The crystal lies 57 meV per atom above another structure of this formula, one built by analogy with a form of GaCrSe₃, in space group Pnma.", "Calculated moments can open a gap as narrow as this crystal's in one that is really a metal, as r²SCAN's do in TaSe₂, though a real gap may also be wider."]}, "run_times": {"this_property": ["Our DFT code, r²SCAN+rVV10 single point with Bader charges (20 atoms, 144 k-points, spin-polarised): 89 s on 16 vCPUs (AMD EPYC)."]}}